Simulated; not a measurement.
{"formula": "Ti6Si2B", "space_group": "P-62m", "property": "Raman spectrum", "method": {"name": "harmonic modes at Γ, from force constants by perturbation theory in r²SCAN", "program": "The DFT code, with our own scripts for the modes and their symmetries", "known_error": "In our tests on 8 metals, half of 23 measured Raman lines were met within 2.1%, but three were 13 to 15% off."}, "notes": ["Only a few kinds of bond are examined in naming a mode's motion, so it may also stretch others.", "The lines' areas aren't calculated.", "The k-points can move a metal's low modes far: in our tests a denser mesh raised one by half in one metal, and made a large imaginary one real in another."], "caution": "Some of these results are doubtful; see the notes after them.", "structure": {"cell": {"a": 6.771, "c": 3.305}, "sites": [["Ti", "3f", 0.2386, 0, 0], ["Ti", "3g", 0.5998, 0, 0.5], ["Si", "2c", "1/3", "2/3", 0], ["B", "1b", 0, 0, 0.5]], "relaxed_in": "r²SCAN", "starting_structure": "a measured one from the Crystallography Open Database"}, "values": {"lines_allowed_by_symmetry": 10, "strongest_line_cm-1": null, "strongest_line_percent_of_area": null, "strongest_line_efficiency_1e-9_per_cm_per_sr": null, "total_efficiency_1e-9_per_cm_per_sr": null, "lines": [{"frequency_cm-1": 198, "symmetry": "E′", "kinetic_energy_and_motion": "Ti 81%, Si 17%"}, {"frequency_cm-1": 213, "symmetry": "A1′", "kinetic_energy_and_motion": "Ti 100%"}, {"frequency_cm-1": 219, "symmetry": "E″", "kinetic_energy_and_motion": "Ti 100%"}, {"frequency_cm-1": 241, "symmetry": "E′", "kinetic_energy_and_motion": "Ti 81%"}, {"frequency_cm-1": 265, "symmetry": "E″", "kinetic_energy_and_motion": "Ti 100%"}, {"frequency_cm-1": 289, "symmetry": "E′", "kinetic_energy_and_motion": "Ti 84%, Si 15%"}, {"frequency_cm-1": 324, "symmetry": "A1′", "kinetic_energy_and_motion": "Ti 100%"}, {"frequency_cm-1": 384, "symmetry": "E′", "kinetic_energy_and_motion": "Si 68%, Ti 30%"}, {"frequency_cm-1": 389, "symmetry": "E′", "kinetic_energy_and_motion": "Si 72%, Ti 26%"}, {"frequency_cm-1": 469, "symmetry": "E′", "kinetic_energy_and_motion": "B 83%, Ti 16%; stretches Ti–B"}], "optical_modes_by_where_symmetry_allows_them": {"Raman": "2A1′ + 2E″", "infrared": "3A2″", "Raman and infrared": "6E′", "neither Raman nor infrared": "A1″ + 2A2′"}}, "ground_state": {"method": "r²SCAN", "program": "dft", "energy_above_hull_meV_per_atom": 0, "magnetic_order": "none"}, "notes_on_the_results": {"notes": ["In r²SCAN the crystal has no gap, so any laser would be in resonance.", "A separate calculation of its harmonic spectrum, by frozen waves, found no imaginary mode at its own wavevectors."]}, "run_times": {"this_property": ["r²SCAN DFPT Γ-point phonons with their ground state (9 atoms, 960 k-points): 11 min on 16 vCPUs (AMD EPYC)."]}}